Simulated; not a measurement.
{"formula": "AgMg2GaS4", "space_group": "I-42m", "property": "dielectric response", "method": {"name": "r²SCAN perturbation theory, at 0 K", "program": "dft", "known_error": "In our tests against measurements, in r²SCAN, electronic permittivities under 5, in transition metals' compounds, were typically 10% off (4 crystals), and static ones under 20 were 4% off (85, mostly measured at room temperature)."}, "notes": ["The indices and the reflectance, at normal incidence, hold well below the gap and above the vibrations, and the polarisability is by Clausius and Mossotti's relation. A single permittivity is a mean over directions, and the single index and the reflectance follow from the mean electronic permittivity. The principal indices are listed lowest first, and the birefringence is their spread.", "Tensors have x along a and y in the plane of a and b, and a Born tensor is that of the atom at its site's listed position, with a row for each direction of the field.", "The listed frequencies are harmonic, at Γ and transverse, with each degenerate set given once. Stability away from Γ wasn't calculated.", "The static permittivity is for a cell that keeps its shape, so it leaves out any part from a piezoelectric strain.", "The remaining notes are on the crystal's structure and ground state.", "r²SCAN puts Cu's and Ag's filled d levels too high, so such a compound's gap is typically 0.6 to 1.1 eV too narrow, and can close."], "values": {"static_permittivity": 7.32, "electronic_permittivity": 4.77, "ionic_permittivity": 2.55, "refractive_index": 2.18, "principal_refractive_indices": [2.142, 2.205, 2.205], "birefringence": 0.063, "reflectance_below_the_gap": 0.138, "electronic_polarisability_Å3_per_formula_unit": 23.5, "static_permittivity_tensor": [[7.32, 0, 0], [0, 7.32, 0], [0, 0, 7.32]], "electronic_permittivity_tensor": [[4.86, 0, 0], [0, 4.86, 0], [0, 0, 4.59]], "born_charges_e": [{"site": "Ag", "mean": 0.96, "tensor": [[1.1, 0, 0], [0, 1.1, 0], [0, 0, 0.7]]}, {"site": "Mg", "mean": 1.98, "tensor": [[1.91, 0.16, 0], [-0.16, 1.91, 0], [0, 0, 2.13]]}, {"site": "Ga", "mean": 2.61, "tensor": [[2.69, 0, 0], [0, 2.69, 0], [0, 0, 2.45]]}, {"site": "S", "mean": -1.88, "tensor": [[-1.9, -0.13, 0.35], [-0.13, -1.9, 0.35], [0.24, 0.24, -1.85]]}], "infrared_active_frequencies_cm-1": [61, 63, 143, 193, 205, 307, 310, 343, 353, 356], "permittivity_that_each_adds": [0.0, 0.02, 0.01, 0.26, 0.26, 0.25, 0.29, 0.92, 0.39, 0.14], "other_optical_frequencies_cm-1": [145, 252, 272, 340, 347], "highest_polar_longitudinal_frequency_cm-1": 410}, "structure": {"cell": {"a": 5.737, "c": 10.746}, "sites": [["Ag", "2a", 0, 0, 0], ["Mg", "4d", 0, 0.5, 0.25], ["Ga", "2b", 0, 0, 0.5], ["S", "8i", 0.2286, 0.2286, 0.3763]], "relaxed_in": "r²SCAN", "starting_structure": "a calculated one from the Alexandria database"}, "ground_state": {"method": "r²SCAN", "program": "dft", "energy_above_hull_meV_per_atom": 12, "magnetic_order": "none"}, "notes_on_the_results": {"notes": ["Of the 2.55 that the ions add to the mean permittivity, 0.92 comes from the vibration at 343 cm⁻¹ (kinetic energy 54% S and 37% Mg), 0.39 from that at 353 cm⁻¹ (73% S, 15% Ga and 13% Mg) and 0.29 from that at 310 cm⁻¹ (52% Mg, 28% S and 19% Ga). The lowest vibration that adds 0.1 or more is at 193 cm⁻¹ (68% S, 19% Mg and 13% Ag), and adds 0.26. The polar vibrations' mean frequency, weighted by what each adds and taken over inverse squares, is 285 cm⁻¹. That leaves out those under 193 cm⁻¹, which together add only 0.03.", "The lowest optical vibration's kinetic energy is 63% Ag, 22% Ga and 11% S, and the highest one's 60% S and 37% Mg."]}, "run_times": {"this_property": ["r²SCAN DFPT Γ-point phonons, permittivity and Born charges with their ground state (8 atoms, 5×5×5 k-mesh, 6×6×6 k-mesh for the field's response in a reduced basis): 2.3 min on 16 vCPUs (AMD EPYC)."]}}